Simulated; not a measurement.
{"formula": "Ca2BiGaO6", "space_group": "P2_1/c", "property": "elastic stiffness", "method": {"name": "r²SCAN, from the stresses under strains of about 1% with the atoms relaxed, at 0 K", "program": "dft", "known_error": "In our tests of r²SCAN on semiconductors and insulators without moments, the bulk modulus was typically 6% from the measured one (167 crystals), and the shear modulus 4%, mostly too high (57)."}, "notes": ["The constants are the independent ones, in Voigt's notation, with x along a and y in the plane of a and b.", "The first three moduli are a polycrystal's, as Hill's means of Reuss's and Voigt's bounds, and they give the sound speeds and the Debye temperature. The hydrostatic bulk modulus is a single crystal's, in the limit of zero pressure. The minimum conductivity is Cahill's estimate of what vibrations alone would carry in the same solid fully disordered, at high temperature, and isn't the crystal's.", "An elastically stable crystal can still have unstable vibrations.", "The values leave out spin–orbit coupling.", "The remaining notes are on the crystal's structure and ground state.", "The gap in r²SCAN is typically 20 to 30% too narrow, by our tests."], "values": {"bulk_modulus_GPa": 153, "shear_modulus_GPa": 74.9, "young_modulus_GPa": 193, "poisson_ratio": 0.29, "elastically_stable": true, "elastic_constants_GPa": {"C11": 242, "C12": 109, "C13": 100, "C22": 266, "C23": 104, "C33": 244, "C44": 94.2, "C55": 70.2, "C66": 69.3, "C15": 4.0, "C25": 10.6, "C35": -12.9, "C46": 7.4}, "density_g_per_cm3": 6.21, "hydrostatic_bulk_modulus_GPa": 153, "bulk_modulus_bounds_GPa": [153, 153], "shear_modulus_bounds_GPa": [73.9, 76.0], "universal_anisotropy_index": 0.15, "bulk_over_shear_modulus": 2.04, "young_moduli_along_x_y_z_GPa": [180, 197, 182], "linear_compressibilities_along_x_y_z_per_TPa": [2.32, 1.89, 2.34], "longitudinal_sound_speed_km_per_s": 6.38, "transverse_sound_speed_km_per_s": 3.47, "mean_sound_speed_km_per_s": 3.87, "debye_temperature_K": 502, "minimum_lattice_thermal_conductivity_W_per_m_K": 1.4}, "structure": {"cell": {"a": 5.487, "b": 5.65, "c": 9.539, "beta": 124.71}, "sites": [["Ca", "4e", 0.2663, 0.0554, 0.7512], ["Bi", "2a", 0, 0, 0], ["Ga", "2d", 0.5, 0, 0.5], ["O", "4e", 0.1553, 0.0369, 0.2575], ["O", "4e", 0.2585, 0.6955, 0.0529], ["O", "4e", 0.3626, 0.2083, 0.0536]], "relaxed_in": "r²SCAN", "starting_structure": "a calculated one from the Alexandria database"}, "ground_state": {"method": "r²SCAN", "program": "dft", "energy_above_hull_meV_per_atom": 8, "magnetic_order": "none"}, "run_times": {"this_property": ["r²SCAN relaxation in a fixed cell for the elastic constants, 9 runs (20 atoms, 72 k-points): from 8 s (1 step) to 22 s (5 steps) on 16 vCPUs (AMD EPYC), summing to 2.3 min."]}}